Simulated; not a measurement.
{"formula": "NiPt", "space_group": "C2/m", "property": "relaxed structure and formation energy", "method": {"name": "r²SCAN", "program": "dft", "known_error": "On magnetic metals in our tests, it missed measured formation enthalpies by 0.08 eV per atom and volumes by 2% on average. Its competing phases and elements may have used any of our builds. Put on one zero, their energies agreed within 0.13 meV per atom in nine of ten, but about one magnetic run in fifty ended in another state."}, "notes": ["A learned potential took the relaxation's first steps, and DFT finished it. No distortion of lower symmetry was looked for, except any that an order of spins or orbitals brings, so the crystal may be unstable against one.", "The values with spin–orbit coupling rest on a further run, with no atom moved and the spins started along c. All the others leave it out.", "The hull is built from a list of measured and predicted phases of these elements, in the same method. Most of those were relaxed by a learned potential and then loosely by DFT, which in a few left the potential's cell as it was.", "In our tests the cohesive energies of 22 transition metals missed by 0.4 eV per atom on average, and a compound carries its elements' errors in proportion.", "The states at the Fermi level are averaged over about 0.1 eV.", "The formation energy is relative to ferromagnetic fcc Ni and fcc Pt.", "r²SCAN can give a metal moments that are too large, or that the real one lacks, and can choose the wrong order."], "values": {"formation_energy_eV_per_atom": -0.096, "energy_above_hull_meV_per_atom": 35, "cohesive_energy_eV_per_atom": 5.26, "band_gap_eV": 0.0, "states_at_fermi_level_per_eV_per_atom": 0.97, "unenhanced_sommerfeld_coefficient_mJ_per_K2_per_mol_of_atoms": 2.29, "density_g_per_cm3": 16.04, "volume_Å3_per_atom": 13.14, "magnetic_order": "ferromagnetic", "kind_of_order_is_decided_in_this_method": true, "net_moment_μB_per_formula_unit": 1.25, "formation_energy_with_spin_orbit_eV_per_atom": -0.089, "band_gap_with_spin_orbit_eV": 0.0, "states_at_fermi_level_with_spin_orbit_per_eV_per_atom": 1.01, "dimensions_of_bonding": 3, "is_polar": false, "nearest_neighbours_Å": {"Ni–Ni": 2.57, "Ni–Pt": 2.58}, "neighbours": {"Ni": "5 Ni (2 at 2.57, 2 at 2.71 and 1 at 2.79 Å) and 7 Pt (2 at 2.58, 3 at 2.61 and 2 at 2.67 Å) [cuboctahedron]", "Pt": "7 Ni (2 at 2.58, 3 at 2.61 and 2 at 2.67 Å) and 5 Pt (3 at 2.71 and 2 at 2.76 Å) [cuboctahedron]"}, "lowest_mixture_of_other_formulas": [{"formula": "Ni4Pt3", "space_group": "Immm", "share_of_atoms": 0.636, "formation_energy_eV_per_atom": -0.113, "structure_is_from": "Alexandria"}, {"formula": "Ni3Pt5", "space_group": "P4/mmm", "share_of_atoms": 0.364, "formation_energy_eV_per_atom": -0.125, "structure_is_from": "Alexandria"}], "energy_above_that_mixture_meV_per_atom": 21}, "measured": ["Measured on Pt0.5Ni0.5 (alloy, disordered fcc, Fm-3m): Sommerfeld coefficient 12.81 mJ/(K²·mol of atoms) (polycrystal, disordered, low-temperature specific heat).", "Measured on Pt0.5Ni0.5 (alloy, disordered fcc, Fm-3m): band gap 0 eV (a metal, no gap).", "Measured on NiPt (P4/mmm): formation enthalpy -19 kJ/mol (298 K, calorimetry).", "Measured on Ni0.5Pt0.5 (alloy, Fm-3m): saturation moment per atom 0.22 μB (average moment per atom).", "Measured on NiPt (disordered, Fm-3m): saturation moment per atom 0.25 μB (disordered, vibrating sample magnetometer)."], "structure": {"cell": {"a": 8.835, "b": 2.71, "c": 4.486, "beta": 101.94}, "sites": [["Ni", "4i", 0.1308, 0, 0.3702], ["Pt", "4i", 0.3803, 0, 0.146]], "relaxed_in": "r²SCAN", "before_relaxation": {"source": "a calculated one from the Alexandria database", "space_group": "Imma", "cell": {"a": 2.717, "b": 4.43, "c": 8.959}, "sites": [["Ni", "4e", 0, 0.25, 0.1359], ["Pt", "4e", 0, 0.25, 0.6142]]}}, "notes_on_the_results": {"notes": ["The crystal's relaxation began in space group Imma with 4 atoms in the primitive cell, and didn't keep that symmetry.", "The crystal lies 35 meV per atom above another structure of this formula, one from the Materials Project in space group P4/mmm. That structure has a formation energy of −0.132 eV per atom and 13.1 Å³ per atom, and is listed with 2 atoms in its primitive cell. On its own mesh of k-points, that structure's gap is zero in r²SCAN. The Materials Project or the COD lists a sample in that space group."]}, "run_times": {"relaxation_and_ground_state": ["The learned potential PET-OMat, first guess at the structure, which DFT may not use (4 atoms): 9 s on 4 vCPUs (Intel Xeon).", "r²SCAN single point, 8 runs: from 8 s (4 atoms, 160 k-points, spin-polarised) to 19 s (8 atoms, 324 k-points, spin-polarised, light settings) on 4 vCPUs (Intel Xeon), summing to 1.7 min.", "r²SCAN single point, 13 runs (spin-polarised): from 4 s (8 atoms, 384 k-points, light settings) to 29 s (8 atoms, 864 k-points) on 16 vCPUs, summing to 2.7 min.", "r²SCAN relaxation, 8 runs (spin-polarised): from 5 s (4 atoms, 784 k-points, 6 steps) to 69 s (8 atoms, 1,920 k-points, 4 steps) on 16 vCPUs, summing to 3.8 min.", "r²SCAN single point with band energies, 2 runs (4 atoms, 4,320 k-points, bands at 574 k-points, spin-polarised): 20 to 41 s each on 16 vCPUs.", "r²SCAN single point with density of states (4 atoms, 3,087 k-points, spin-polarised): 15 s on 16 vCPUs (AMD EPYC).", "r²SCAN+SOC single point with density of states (4 atoms, 3,087 k-points): 90 s on 16 vCPUs (Intel Xeon).", "Together these used 2.6 vCPU-hours."]}}